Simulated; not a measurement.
{"formula": "LiTaO3", "space_group": "R-3", "property": "orbital make-up of the electronic states", "method": {"name": "r²SCAN, with Löwdin's projections of the states", "program": "our DFT code", "known_error": "In our tests on 61 crystals, our DFT code and VASP agreed within 0.05 eV on a centre and 1 point on a share nine times in ten, but another choice of orbitals often changes a share by 10 to 60% of itself, and typically moves a centre by 0.1 eV, or by 0.3 for an early metal's d and 0.7 for a metal's p."}, "notes": ["Our DFT code projects the states on free atoms' orbitals, made orthogonal by Löwdin's method, and our own script averages over energy, so counts and shares are approximate.", "A shell's centre is the mean energy of the middle 80% of its filled states, over all its element's atoms, and its marks are the means around their 10% and 90% points. Its count includes its share of the bonds, so a formally empty shell has one too.", "What a shell has below the lowest energy that is counted, as in the 2s bands of N, O and F, is left out, so its count can be short.", "Energies are from the valence-band top, and states are counted down to −12 eV. A shell may have gaps between its marks, so its centre is a mean and needn't be a level. Weight in a distant band can pull a mark far out, and the centre too.", "The shares of the highest filled and the lowest empty state are means over any states that are degenerate with them. Those within 0.3 eV can differ, since a flatter band nearby can outweigh that state.", "The rest of the states lies in shells that aren't named, such as most elements' outer s, or in no orbital, as between the atoms. Most metals' empty p shells aren't projected on, so their neighbours' counts and shares take in part of that weight.", "These states are calculated without spin–orbit coupling, which would split Ta 5d.", "The remaining notes are on the crystal's structure and ground state.", "In a wide-gap oxide of Ti, V, Nb, Ta, Mo or W, the gap in r²SCAN is typically 0 to 15% below the measured edge of absorption, by our tests."], "values": {"filled_shells": {"Ta 5d": {"electrons_per_atom": 2.3, "centre_eV": -3.2, "lower_mark_eV": -4.3, "upper_mark_eV": -1.3}, "O 2p": {"electrons_per_atom": 4.9, "centre_eV": -1.78, "lower_mark_eV": -3.9, "upper_mark_eV": -0.3}}, "shares_within_0.3_eV_of_the_valence_band_top_percent": {"O 2p": 96, "Ta 5d": 2, "the rest": 2}, "shares_within_0.3_eV_of_the_conduction_band_bottom_percent": {"Ta 5d": 73, "O 2p": 22, "the rest": 5}, "shares_of_the_highest_filled_state_percent": {"O 2p": 98, "Ta 5d": 1, "the rest": 2}, "shares_of_the_lowest_empty_state_percent": {"Ta 5d": 72, "O 2p": 22, "the rest": 6}}, "structure": {"cell": {"a": 5.213, "c": 14.243}, "sites": [["Li", "6c", 0, 0, 0.1414], ["Ta", "6c", 0, 0, 0.3522], ["O", "18f", 0.0162, 0.3794, 0.9226]], "relaxed_in": "r²SCAN", "starting_structure": "a calculated one from the Open Quantum Materials Database"}, "ground_state": {"method": "r²SCAN", "program": "our DFT code", "energy_above_hull_meV_per_atom": 53, "magnetic_order": "none"}, "notes_on_the_results": {"notes": ["The remaining notes are on the crystal's structure and ground state.", "The crystal lies 53 meV per atom above another structure of this formula, a measured one (COD 2101846) in space group R3c."]}, "run_times": {"this_property": ["Our DFT code, r²SCAN single point with density of states (10 atoms, 6×6×6 k-mesh, 13×13×13 k-mesh for the density of states): 16 s on 16 vCPUs (AMD EPYC)."]}}